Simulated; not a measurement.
{"formula": "RbLiNpBr5", "space_group": "C2/c", "property": "refractive index and optical absorption", "method": {"name": "r²SCAN+rVV10 by independent particles, moved to HSE06's gap, without excitons, local fields, phonons or spin–orbit coupling", "program": "dft", "known_error": "We have no test on magnets, and in our tests on 54 other crystals with direct gaps over 1.2 eV, it missed the refractive index measured below the gap by 3% on average."}, "notes": ["In a magnet one shift for all transitions is crude, and those within an ion's own shell, which colour many such crystals, are missing. With Np, spin–orbit coupling could lower the edge by anything from almost nothing to about 1.2 eV, and no value from this spectrum is corrected for that. If p, d or f levels of Np form a band edge, spin–orbit coupling mixes them, which can brighten a weak or forbidden transition, though not one that parity forbids, and can shrink the spread between polarisations. r²SCAN+rVV10 misplaces the f levels of Np, so the transitions from or to them are unreliable.", "Spin–orbit coupling, which is left out, splits a partly filled f shell, and may change the gap and this spectrum markedly.", "The onsets share the error of HSE06's gap. We have no test on such magnets, and in our tests on four magnetic dioxides of actinides HSE06 missed the measured gap by 0.3 eV on average.", "Coordinates of k are in the reciprocal axes of the conventional cell.", "The remaining notes are on the crystal's structure and ground state.", "A partly filled 5f shell has several states in r²SCAN, and a calculation can end in one that is up to 0.1 eV per atom above the lowest, with another gap and another ranking of the magnetic orders.", "The ground state's moments on neptunium are the spins alone, without the orbital moments that spin–orbit coupling brings. The real moments on neptunium, and their order, may be quite different, or they may vanish.", "r²SCAN puts the filled 5f levels of neptunium too high and the empty ones too low, so the real gap may be much wider than r²SCAN's, as it was by 1.5 to 2 eV in our tests of three dioxides.", "With spin–orbit coupling a gap in r²SCAN+rVV10 is usually too narrow, so it needn't be nearer the real one than the gap without.", "r²SCAN+rVV10 can choose the wrong magnetic order, or give one to a crystal that really has none."], "caution": "The crystal's structure or ground state is in some doubt; see the notes after the results.", "structure": {"cell": {"a": 9.115, "b": 12.79, "c": 10.302, "beta": 109.98}, "sites": [["Rb", "4e", 0, 0.3653, 0.25], ["Li", "4e", 0, 0.6877, 0.25], ["Np", "4a", 0, 0, 0], ["Br", "4e", 0, 0.1012, 0.25], ["Br", "8f", 0.1217, 0.2, 0.617], ["Br", "8f", 0.1845, 0.4242, 0.9465]], "relaxed_in": "r²SCAN+rVV10", "starting_structure": "a calculated one from the Alexandria database"}, "values": {"refractive_index_at_long_wavelengths": 1.7, "electronic_permittivity": 2.9, "refractive_index_at_589_nm": 1.73, "refractive_index_at_589_nm_by_polarisation": {"at 7° from c": 1.71, "nearly perpendicular to the bc plane": 1.73, "along b": 1.75}, "birefringence_at_long_wavelengths": 0.033, "birefringence_at_589_nm": 0.037, "abbe_number": 36, "onset_of_direct_absorption_at_1_per_μm_eV": 4.63, "onset_above_band_gap_eV": 0.84, "onset_of_direct_absorption_at_10_per_μm_eV": 5.07, "direct_absorption_at_589_nm_per_μm": 0, "efficiency_of_an_ideal_solar_cell_0.5_μm_thick_by_direct_absorption_percent": 0.1}, "ground_state": {"method": "r²SCAN+rVV10", "program": "dft", "energy_above_hull_meV_per_atom": 71, "magnetic_order": "antiferromagnetic", "kind_of_order_is_decided_in_this_method": false}, "notes_on_the_results": {"notes": ["Every transition is moved up by 1.88 eV, which makes the least direct gap 3.79 eV, as in HSE06. That is also its band gap.", "The transition across r²SCAN+rVV10's least direct gap, at the zone-boundary point k = (0, 0, 0.5), is forbidden or nearly so: its Kane energy 2|p|²/m is under 0.01 eV. No transition at that point up to 3.0 eV higher has a mean Kane energy of 1 eV.", "Direct absorption that is under 1 per μm, but can still matter in a thick piece, begins at the least direct gap of 3.79 eV.", "Some polarisation reaches 1 per μm at 4.60 eV, and at 4.76 eV all of them do, a spread of 0.16 eV. The first polarisation lies along b and the last at 4° from c, 90° apart.", "Up to 11 eV, the mean ε₂, smoothed by 0.1 eV, has peaks of 1.5 at 5.2 eV, 0.49 at 6.1 eV, 3.4 at 8.2 eV and 4.0 at 9.9 eV.", "The remaining notes are on the crystal's structure and ground state.", "The magnetic order is undecided, since the lowest states are too close to rank with confidence.", "The gap depends on the order: in r²SCAN+rVV10 and on the same k-points, another state, with a net moment of 4.0 μB per formula unit, has a gap that is 0.10 eV narrower."]}, "run_times": {"this_property": ["HSE06 single point with band energies, 2 runs (16 atoms, 18 k-points, spin-polarised): 9.4 min (bands at 4 k-points) and 12 min (bands at 6 k-points) on 32 vCPUs (Intel Xeon).", "PBEsol+U single point, 2 runs (16 atoms, 9 k-points, spin-polarised): 16 s to 5.4 min each on 4 vCPUs (Intel Xeon).", "PBEsol+U search for the lowest filling of the orbitals (16 atoms, 9 k-points, spin-polarised, light settings): 4.8 min on 4 vCPUs (Intel Xeon).", "r²SCAN+rVV10 single point with independent-particle optics, with its SCF unconverged (16 atoms, 84 k-points, 120 empty bands, spin-polarised): 8.2 min on 16 vCPUs (Intel Xeon).", "r²SCAN+rVV10 single point with independent-particle optics, 2 runs (16 atoms, 84 k-points, spin-polarised): 17 min (1 k-point for the optics, 57 empty bands) and 28 min (120 empty bands, k·p interpolation between the k-points) on 16 vCPUs (Intel Xeon).", "Together these used 26 vCPU-hours."]}}